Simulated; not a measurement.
{"formula": "Pd5Pt6Bi", "space_group": "Immm", "property": "optical response and colour of a metal", "method": {"name": "r²SCAN", "program": "dft", "known_error": "In our tests on 21 metals, its reflectance near 633 nm missed the measured one by 4 percentage points in the median, but by 19 to 28 in copper, TiN and AuAl₂, and in an earlier test by 38 in VN."}, "notes": ["The spectrum is that of independent particles, without local fields or spin–orbit coupling. The free electrons' damping isn't calculated, but taken as 0.1 eV. The transitions between bands are smeared by 0.1 eV, and their lifetimes, which would smooth peaks and dips, are left out.", "A reflectance is a flat surface's at normal incidence, and the colour is that of its mirror reflection in daylight. They and ε are means over polarisations. The film is free-standing and has that mean ε, and the sunlight is AM1.5G. The sphere is far smaller than the wavelength, and a value for a range is a mean over photon energy.", "The lowest plasmon is taken as the first energy at which ε₁ rises through zero with an ε₂ under 2, or under 5 if that zero is sharp. The strongest peak of energy loss can lie far higher. Over 8 eV ε₁ often grazes zero, so the plasmon can be many eV wide, and another zero could have counted. Its energy hasn't been tested against measurement."], "values": {"unscreened_plasma_energy_of_free_electrons_eV": 3.37, "least_unscreened_plasma_energy_over_polarisations_eV": 3.18, "polarisation_of_plasmon_and_onset": "along a", "lowest_plasmon_eV": 21.92, "interband_onset_eV": null, "reflectance_percent": {"450 nm": 62, "550 nm": 68, "633 nm": 70, "650 nm": 70}, "permittivity_at_633_nm": {"ε1": -15, "ε2": 23}, "interband_ε2": {"0.5 eV": 186, "0.75 eV": 86, "1 eV": 53, "1.25 eV": 42, "1.5 eV": 32, "2 eV": 22, "3 eV": 13, "5 eV": 5.3}, "plasmonic_quality_−ε1/ε2_at_633_nm": 0.64, "colour_CIELAB": {"L*": 86, "a*": 0, "b*": 4, "C*": 4}, "sunlight_absorbed_by_an_opaque_piece_percent": 28, "daylight_through_a_10_nm_film_percent": 20, "width_of_hyperbolic_range_eV": 0.0, "absorption_of_a_small_sphere_in_water_um2_per_um3": {"400 to 700 nm": 14, "700 to 1350 nm": 3.0}, "mean_interband_ε2_from_800_to_2500_nm": 68}, "structure": {"cell": {"a": 4.013, "b": 8.132, "c": 11.637}, "sites": [["Pd", "2a", 0, 0, 0], ["Pd", "4i", 0, 0, 0.3348], ["Pd", "4j", 0.5, 0, 0.169], ["Pt", "4h", 0, 0.2652, 0.5], ["Pt", "8l", 0, 0.2449, 0.1694], ["Bi", "2d", 0.5, 0, 0.5]], "relaxed_in": "r²SCAN", "starting_structure": "a calculated one from the Alexandria database"}, "ground_state": {"method": "r²SCAN", "program": "dft", "energy_above_hull_meV_per_atom": 53, "magnetic_order": "none"}, "notes_on_the_results": {"notes": ["The free electrons' plasma energy is 3.37 eV (3.6 along a, 3.3 along b and 3.2 along c). The plasmon is given for light polarised along a, where the crystal conducts best. That polarisation's ε₁ first rises through zero at 6.11 eV, but with an ε₂ of 4.7 that is too damped to count as a plasmon. With such a loss a zero counts only if its width is under a fifth of its energy, and this one's width is 6.06 eV. The lowest zero that is sharp, or has little loss, is the plasmon at 21.92 eV.", "For light polarised along a, the ε₂ of the transitions between bands is already over 1 at 0.3 eV, the lowest energy that is looked at, so no onset is given. A clear window, in which it stays under 1 just above the plasmon, is looked for only where the plasmon lies under 5 eV.", "At 633 nm, depending on the polarisation, it reflects 71% along a, 67% along b and 72% along c, a contrast of 5 points.", "The absorption of a small sphere of it in water has no strong, clear peak between 0.5 and 5 eV, but rises to 90 μm² per μm³ by 5 eV. The sphere's plasmon needs ε₁ near −3.5 and a small ε₂.", "From 6.12 eV to 6.30 eV, ε₁ is negative for one polarisation and positive for another. But to count as hyperbolic it has to be larger in size than ε₂ in both, and no such range is 0.05 eV wide. Within that stretch it comes nearest at 6.20 eV, where ε is 0.08 + 4.9i along a, −0.64 + 4.8i along b and −0.37 + 5.2i along c."]}, "run_times": {"this_property": ["r²SCAN single point with independent-particle optics (12 atoms, 324 k-points, 162-point k-mesh for the optics, 221 bands, k·p interpolation between the k-points): 6.2 min on 4 vCPUs (Intel Xeon)."]}}